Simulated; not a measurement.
{"formula": "Ba2IrGaN", "space_group": "P4/mmm", "property": "a calculation that gave no result", "of": {"calculation": "a Mössbauer calculation", "settings": {"element": "Ir"}}, "method": {"name": "a Mössbauer calculation, for the crystal as relaxed in r²SCAN+rVV10", "program": "dft"}, "caution": "The crystal's structure or ground state is in some doubt; see the notes after the results.", "structure": {"cell": {"a": 5.833, "c": 3.742}, "sites": [["Ba", "2e", 0, 0.5, 0.5], ["Ir", "1a", 0, 0, 0], ["Ga", "1c", 0.5, 0.5, 0], ["N", "1b", 0, 0, 0.5]], "relaxed_in": "r²SCAN+rVV10", "starting_structure": "a calculated one from the Alexandria database"}, "ground_state": {"method": "r²SCAN+rVV10", "program": "dft", "energy_above_hull_meV_per_atom": 122, "magnetic_order": "antiferromagnetic"}, "notes_on_the_results": {"notes": ["The electrons settled in another state when they were calculated again.", "The remaining notes are on the crystal's structure and ground state.", "Only some starts reach its moments, and DFT often gives such a metal moments that the real one lacks, so this one's may not be real."]}, "run_times": {"this_calculation": ["r²SCAN+rVV10 single point with electric field gradients, 3 runs (10 atoms, spin-polarised, 800 eV cutoff): from 3.4 min (704 k-points) to 9.5 min (1,500 k-points) on 16 vCPUs (Intel Xeon), summing to 18 min."]}}